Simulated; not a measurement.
{"formula": "C12H18Cl2N2PdS", "space_group": "P-1", "property": "effective masses", "method": {"name": "r²SCAN+rVV10 without spin–orbit coupling or phonons, as the bare bands' conductivity masses, averaged over each edge's carriers at 300 K", "program": "The DFT code and BoltzTraP2 26.3.1"}, "notes": ["A carrier's mass is the harmonic mean over directions.", "The distance to the next band is the least at one k-point, among the states within 0.1 eV of the edge.", "A density-of-states mass gives the effective density of states at 300 K, and can lie under the conductivity mass where a band isn't parabolic.", "Values are capped at 50 mₑ. A heavier mass is only rough, and the interpolation's noise can make it far too light.", "Coordinates of k are in the reciprocal axes of the conventional cell.", "The remaining notes are on the crystal's structure and ground state.", "In a crystal of molecules, the gap in r²SCAN+rVV10 was typically 35 to 45% narrower than by G₀W₀ in our tests."], "caution": "Some of these results are doubtful; see the notes after them.", "values": {"electron_mass_mₑ": 11, "electron_masses_by_direction_mₑ": {"at 19° from a": 6.8, "at 19° from [110]": 9.1, "at 2° from the normal to the ab plane": "over 50"}, "electron_density_of_states_mass_mₑ": 9.7, "effective_density_of_conduction_states_at_300_K_per_cm3": 7.6e+20, "conduction_bottom_at": "zone-boundary point k = (0, 0.5, −0.5)", "distance_to_the_next_conduction_band_eV": 0.01, "hole_mass_mₑ": 6.7, "hole_masses_by_direction_mₑ": {"at 18° from [110]": 5.2, "at 2° from [1−10]": 5.9, "at 18° from the normal to the ab plane": 11}, "hole_density_of_states_mass_mₑ": 5.7, "effective_density_of_valence_states_at_300_K_per_cm3": 3.4e+20, "valence_top_at": "zone-boundary point k = (0.5, 0, −0.5)", "distance_to_the_next_valence_band_eV": 0.05}, "structure": {"cell": {"a": 7.924, "b": 8.323, "c": 11.28, "alpha": 93.62, "beta": 101.94, "gamma": 100.07}, "sites": [["N", "2i", 0.2322, 0.3748, 0.1833], ["N", "2i", 0.2643, 0.0118, 0.4085], ["H", "2i", 0.0937, 0.2467, 0.7576], ["H", "2i", 0.0929, 0.352, 0.5555], ["H", "2i", 0.1191, 0.58, 0.1476], ["H", "2i", 0.1478, 0.7817, 0.6241], ["H", "2i", 0.1581, 0.4741, 0.018], ["H", "2i", 0.2028, 0.4947, 0.3426], ["H", "2i", 0.2942, 0.2559, 0.0337], ["H", "2i", 0.3109, 0.3267, 0.3657], ["H", "2i", 0.3708, 0.0142, 0.5914], ["H", "2i", 0.3607, 0.7428, 0.0758], ["H", "2i", 0.3869, 0.7742, 0.2964], ["H", "2i", 0.4016, 0.2272, 0.7289], ["H", "2i", 0.4172, 0.138, 0.2843], ["H", "2i", 0.4184, 0.5118, 0.6798], ["H", "2i", 0.435, 0.0508, 0.1402], ["H", "2i", 0.4822, 0.3517, 0.1453], ["H", "2i", 0.4794, 0.5842, 0.0859], ["H", "2i", 0.4848, 0.4023, 0.565], ["Pd", "2i", 0.0095, 0.7879, 0.8359], ["C", "2i", 0.0047, 0.8088, 0.3225], ["C", "2i", 0.0067, 0.7512, 0.4355], ["C", "2i", 0.1395, 0.8243, 0.5346], ["C", "2i", 0.1374, 0.9389, 0.3153], ["C", "2i", 0.2137, 0.5197, 0.1132], ["C", "2i", 0.2647, 0.9542, 0.5166], ["C", "2i", 0.3025, 0.4338, 0.3152], ["C", "2i", 0.3491, 0.2799, 0.1316], ["C", "2i", 0.36, 0.1214, 0.1867], ["C", "2i", 0.3873, 0.6396, 0.1275], ["C", "2i", 0.4683, 0.6969, 0.2616], ["C", "2i", 0.4788, 0.5526, 0.3383], ["S", "2i", 0.1386, 1.0035, 0.1655], ["Cl", "2i", 0.1664, 0.5809, 0.8048], ["Cl", "2i", 0.2631, 0.986, 0.8701]], "relaxed_in": "r²SCAN+rVV10", "starting_structure": "a measured one from the Crystallography Open Database"}, "ground_state": {"method": "r²SCAN+rVV10", "program": "dft", "energy_above_hull_meV_per_atom": 198, "magnetic_order": "none"}, "notes_on_the_results": {"notes": ["Electrons, whose edge lies at the zone-boundary point k = (0, 0.5, −0.5): 6.76 mₑ at 19° from a, 9.06 at 19° from [110] and 53 at 2° from the normal to the ab plane, with a harmonic mean of 10.8. Their density-of-states mass, with all bands and valleys, is 9.68 mₑ. At the edge's own wavevector, the next band lies 0.08 eV higher. Among the states within 0.1 eV of the edge, that vertical distance falls to about 0.01 eV.", "HSE06 puts the valence top at zone-boundary point k = (0.5, 0, 0), so the holes' masses may differ from these."], "on_the_method": {"known_error": "We have no test on crystals of molecules or on bands as narrow as its electrons' and holes', whose masses depend strongly on the functional, and whose real carriers often hop as small polarons."}}, "run_times": {"this_property": ["r²SCAN+rVV10 single point with band energies, 4 runs (72 atoms, 18 k-points): from 13 s (bands at 42 k-points) to 95 s (bands at 320 k-points) on 16 vCPUs, summing to 4.3 min.", "BoltzTraP2, band interpolation and Boltzmann transport (72 atoms, 9 bands, 294 irreducible k-points): 3 s on 4 vCPUs (Intel Xeon).", "Together these used 70 vCPU-minutes."]}}